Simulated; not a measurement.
{"formula": "Na2CdSe2", "space_group": "P3m1", "property": "refractive index and optical absorption", "method": {"name": "r²SCAN+rVV10 by independent particles, moved to HSE06's gap, without excitons, local fields, phonons or spin–orbit coupling", "program": "dft", "known_error": "In our tests on 54 crystals with direct gaps over 1.2 eV, it missed the refractive index measured below the gap by 3% on average, while Abbe numbers were about a quarter too high, and absorption near the edge was often only half the measured."}, "notes": ["The onsets share the error of HSE06's gap. In our tests on 150 semiconductors to which it gave 1 to 4 eV, HSE06 missed the measured gap by 0.3 eV on average, and was up to about 1 eV too narrow in ionic ones."], "caution": "Some of these results are doubtful; see the notes after them.", "structure": {"cell": {"a": 4.51, "c": 6.975}, "sites": [["Na", "1a", 0, 0, 0], ["Na", "1b", "1/3", "2/3", 0.3183], ["Cd", "1c", "2/3", "1/3", 0.72], ["Se", "1a", 0, 0, 0.5828], ["Se", "1c", "2/3", "1/3", 0.102]], "relaxed_in": "r²SCAN+rVV10", "starting_structure": "a calculated one, made by putting other elements into a structure from the Materials Project or the Crystallography Open Database and relaxing it with the learned potential PET-OMat"}, "values": {"refractive_index_at_long_wavelengths": 2.31, "electronic_permittivity": 5.35, "refractive_index_at_589_nm": 2.49, "birefringence_at_long_wavelengths": 0.051, "birefringence_at_589_nm": 0.007, "abbe_number": null, "onset_of_direct_absorption_at_1_per_μm_eV": 1.57, "onset_above_band_gap_eV": 0.1, "onset_of_direct_absorption_at_10_per_μm_eV": 3.03, "direct_absorption_at_589_nm_per_μm": 3.9, "efficiency_of_an_ideal_solar_cell_0.5_μm_thick_by_direct_absorption_percent": 28.7}, "ground_state": {"method": "r²SCAN+rVV10", "program": "dft", "energy_above_hull_meV_per_atom": 32, "magnetic_order": "none"}, "notes_on_the_results": {"notes": ["Every transition is moved up by 0.41 eV, which makes the least direct gap 1.47 eV, as in HSE06. That is also its band gap.", "The transition across r²SCAN+rVV10's least direct gap, at Γ, is allowed: its Kane energy 2|p|²/m is 2.00 eV, as a mean over polarisations (0.00 across c and 6.0 along c). Another strong transition lies only 0.10 eV higher, and isn't counted.", "Some polarisation reaches 1 per μm at 1.49 eV, and at 1.61 eV all of them do, a spread of 0.12 eV. By axis, it is first reached at 1.61 eV across c and 1.49 eV along c.", "Up to 8 eV, the mean ε₂, smoothed by 0.1 eV, has peaks of 8.0 at 5.0 eV and 7.8 at 7.3 eV.", "Light of 589 nm lies above the direct gap, so the index there is the real part of a complex one, which we haven't tested and which can change fast with the wavelength. The mean index rises by 0.0472 from 656 to 486 nm, for an Abbe number of 31.6, which doesn't count, since the crystal absorbs at or near those wavelengths.", "Sunlight (AM1.5G) offers 30.2 mA/cm² above the band gap of 1.47 eV, of which a film 500 nm thick on a mirror, with no reflection at its front, absorbs 26.7. With only the radiative loss of a perfect absorber with that gap, a film's efficiency would be 28.7%.", "Spin–orbit coupling, which is left out, narrows the band gap by 0.08 eV, and may move the onsets by as much.", "The remaining notes are on the crystal's structure and ground state.", "At its size, the gap in r²SCAN+rVV10 is typically 20 to 40% too narrow, by our tests, and can be under half the real one."]}, "run_times": {"this_property": ["HSE06 single point (5 atoms, 144 k-points): 11 s on 16 vCPUs (Intel Xeon).", "r²SCAN+rVV10 single point with independent-particle optics (5 atoms, 144 k-points, 59 bands, k·p interpolation between the k-points): 31 s on 4 vCPUs (Intel Xeon).", "r²SCAN+rVV10 single point with independent-particle optics (5 atoms, 144 k-points, 1 k-point for the optics, 9 empty bands): 20 s on 4 vCPUs (Intel Xeon).", "Together these used 6.3 vCPU-minutes."]}}